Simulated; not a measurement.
{"material": "amorphous La₀.₇Al₀.₃O₁.₅ on SiGe", "family": "amorphous insulators on silicon, germanium and other cubic channels", "design": {"channel": "SiGe", "host": "La", "guest": "Al", "share": 0.3, "nitrogen": 0}, "what": "one periodic stack of amorphous La₀.₇Al₀.₃O₁.₅ and SiGe(001), with two interfaces", "formula": "Al14La32Ge44O85Si44", "method": "A stack is periodic, with two abrupt interfaces on SiGe(001), and has no native oxide, interlayer, hydrogen or fixed charge. The insulator has just enough extra anions to take the electrons of the faces' cut bonds. The channel is an unstrained, ordered cell of eight atoms, and not a random alloy. The insulator was melted and quenched between the faces by the learned potential PET-MAD, with every mass set to 25 u, under restraints that keep the channel whole, its back bonds free of anions, the anions apart and the film unpolarised. Then r²SCAN relaxed it for up to about eight steps at one k-point, with the channel's inner planes held, and lined up the two sides by the potentials at their atoms. The insulator's edges are medians over 6 cells of the glass alone, which PET-MAD quenched and r²SCAN relaxed. They are from PBE0 with 1/ε∞ of exact exchange, in one snapshot of PET-MAD's zero-point and 300 K vibrations. The channel's edges are HSE06's at r²SCAN's lattice, with the valence edge raised as spin–orbit coupling raises r²SCAN's. The code is our DFT code, but for the channel's lattice and spin–orbit shift and the glass's ε∞, which are VASP's.", "check_against_measurements": {"summary": "This method failed its check, against internal photoemission from one group on 12 channels and photoemission from seven groups on silicon. Between channels, a change in the insulator's conduction edge over the channel's valence edge was 0.68 eV off (root mean square), where 0.5 was allowed and predicting no change gives 0.70. A change of insulator was 0.69 eV off for electrons, against 0.64, and 0.87 for holes, against 0.92. Without silica, both were about twice as far off as predicting no change. Against internal photoemission, the conduction edges of insulators other than silica lay 0.5 eV too low on silicon, on average, and 0.5 eV too high on germanium. Barriers for holes were 0.7 eV too high on average, and Al₂O₃'s and HfO₂'s on silicon 0.9 to 2.3 eV too high. Nine of the alloy channels weren't compared, SiGe among them. The channel's gap, which the barrier for electrons subtracts, is unchecked, as are the density, the permittivity and the bonds.", "properties": {}}, "caveats": ["The potential feels no long-range field, and it sets where the ions near the interface end up, and so the interface's dipole. Melting eight pairs again in r²SCAN moved their mean barriers by up to 0.7 eV, and the standard errors leave that out.", "A stack has a gap if r²SCAN gives it over 0.3 eV at its one k-point. The others are averaged in, and the mean is unsound if they are the majority.", "By our own rule, a cell is partly crystallised if its cations' strongest Bragg peak is over half a perfect crystal's. Glassy ones have 0.15 to 0.4 of it, and some lie between.", "The hybrid's gaps of these glasses can miss those of real films by about 2 eV either way. Silica's is 9.9 eV against a measured 8.9 (Afanas'ev and Stesmans, 2000)."], "this_stack": {"electron_barrier_ev": 2.123, "hole_barrier_ev": 2.503, "r2scan_gap_at_one_k_point_ev": 1.186}, "mean_of_all_stacks": {"electron_barrier_ev": 2.36, "hole_barrier_ev": 2.265, "percent_with_a_gap": 100.0}, "partly_crystallised": false, "strongest_bragg_peak_of_the_cations": 0.173, "mean_atom_of_the_channel_faces": {"bonds_to_insulator_anions": 2.0, "bonds_to_insulator_cations": 0.0, "bonds_along_the_face": 0.0, "share_with_under_four_bonds": 0.062}, "largest_force_left_ev_angstrom": 0.538, "quench_ps": 13.8, "structure_from_learned_potential": {"lattice_angstrom": [[11.106, 0.0, 0.0], [0.0, 11.106, 0.0], [0.0, 0.0, 32.396]], "sites_fractional": [["Si", 0.0189, 0.9995, 0.4341], ["Ge", 0.2406, 0.2253, 0.4236], ["Si", 0.9864, 0.4643, 0.4339], ["Ge", 0.274, 0.7678, 0.4269], ["Si", 0.4849, 0.981, 0.4257], ["Ge", 0.7504, 0.2571, 0.4346], ["Si", 0.5083, 0.5033, 0.4287], ["Ge", 0.7929, 0.7756, 0.4215], ["Si", 0.1227, 0.373, 0.386], ["Ge", 0.384, 0.1175, 0.3813], ["Si", 0.1267, 0.8795, 0.3861], ["Ge", 0.391, 0.6282, 0.3846], ["Si", 0.63, 0.3764, 0.3863], ["Ge", 0.8829, 0.1256, 0.3914], ["Si", 0.6269, 0.8759, 0.3851], ["Ge", 0.8963, 0.6146, 0.3859], ["Si", 0.0017, 0.2477, 0.344], ["Ge", 0.2469, 0.9996, 0.3412], ["Si", 0.0097, 0.7499, 0.3433], ["Ge", 0.249, 0.504, 0.3447], ["Si", 0.5074, 0.253, 0.3431], ["Ge", 0.7521, 0.0075, 0.3447], ["Si", 0.5083, 0.7528, 0.3417], ["Ge", 0.751, 0.5034, 0.3434], ["Si", 0.1223, 0.125, 0.3], ["Ge", 0.3778, 0.375, 0.3], ["Si", 0.1223, 0.625, 0.3], ["Ge", 0.3778, 0.875, 0.3], ["Si", 0.6223, 0.125, 0.3], ["Ge", 0.8778, 0.375, 0.3], ["Si", 0.6223, 0.625, 0.3], ["Ge", 0.8778, 0.875, 0.3], ["Si", 0.0027, 0.0, 0.2571], ["Ge", 0.2472, 0.25, 0.2571], ["Si", 0.0027, 0.5, 0.2571], ["Ge", 0.2472, 0.75, 0.2571], ["Si", 0.5027, 0.0, 0.2571], ["Ge", 0.7472, 0.25, 0.2571], ["Si", 0.5027, 0.5, 0.2571], ["Ge", 0.7472, 0.75, 0.2571], ["Si", 0.1223, 0.375, 0.2143], ["Ge", 0.3778, 0.125, 0.2143], ["Si", 0.1223, 0.875, 0.2143], ["Ge", 0.3778, 0.625, 0.2143], ["Si", 0.6223, 0.375, 0.2143], ["Ge", 0.8778, 0.125, 0.2143], ["Si", 0.6223, 0.875, 0.2143], ["Ge", 0.8778, 0.625, 0.2143], ["Si", 0.0027, 0.25, 0.1714], ["Ge", 0.2472, 0.0, 0.1714], ["Si", 0.0027, 0.75, 0.1714], ["Ge", 0.2472, 0.5, 0.1714], ["Si", 0.5027, 0.25, 0.1714], ["Ge", 0.7472, 0.0, 0.1714], ["Si", 0.5027, 0.75, 0.1714], ["Ge", 0.7472, 0.5, 0.1714], ["Si", 0.1223, 0.125, 0.1286], ["Ge", 0.3778, 0.375, 0.1286], ["Si", 0.1223, 0.625, 0.1286], ["Ge", 0.3778, 0.875, 0.1286], ["Si", 0.6223, 0.125, 0.1286], ["Ge", 0.8778, 0.375, 0.1286], ["Si", 0.6223, 0.625, 0.1286], ["Ge", 0.8778, 0.875, 0.1286], ["Si", 0.0046, 0.0017, 0.0867], ["Ge", 0.2483, 0.2456, 0.0839], ["Si", 0.0115, 0.4939, 0.0844], ["Ge", 0.2439, 0.7486, 0.0858], ["Si", 0.5089, 0.9973, 0.0844], ["Ge", 0.7466, 0.2455, 0.0854], ["Si", 0.5023, 0.5015, 0.0852], ["Ge", 0.7507, 0.7409, 0.0846], ["Si", 0.1198, 0.3611, 0.038], ["Ge", 0.3915, 0.1301, 0.0415], ["Si", 0.1185, 0.8763, 0.0438], ["Ge", 0.3682, 0.6196, 0.0428], ["Si", 0.6223, 0.3733, 0.0434], ["Ge", 0.8798, 0.1188, 0.0433], ["Si", 0.619, 0.8589, 0.0411], ["Ge", 0.8938, 0.6228, 0.0423], ["Si", 0.9678, 0.2586, 0.9961], ["Ge", 0.2669, 0.9884, 0.0041], ["Si", 0.995, 0.7649, 0.9982], ["Ge", 0.2675, 0.4693, 0.9961], ["Si", 0.4943, 0.2728, 0.9958], ["Ge", 0.7776, 0.9596, 0.0038], ["Si", 0.4665, 0.7601, 0.999], ["Ge", 0.7711, 0.4817, 0.0036], ["O", 0.6106, 0.7348, 0.5324], ["O", 0.2863, 0.6605, 0.7907], ["O", 0.6185, 0.0391, 0.8872], ["La", 0.9543, 0.8048, 0.51], ["O", 0.5564, 0.6885, 0.8056], ["La", 0.4363, 0.026, 0.9165], ["O", 0.0171, 0.1345, 0.5728], ["O", 0.5234, 0.3367, 0.6333], ["La", 0.3177, 0.2817, 0.5999], ["O", 0.5265, 0.2407, 0.7701], ["La", 0.9513, 0.4472, 0.7643], ["O", 0.5834, 0.5801, 0.4626], ["O", 0.2231, 0.5119, 0.9467], ["O", 0.2438, 0.1652, 0.7439], ["O", 0.6409, 0.1035, 0.6497], ["O", 0.8141, 0.921, 0.5354], ["O", 0.9886, 0.1914, 0.9526], ["La", 0.7572, 0.8429, 0.8999], ["O", 0.4077, 0.6057, 0.8695], ["La", 0.272, 0.4599, 0.5047], ["La", 0.547, 0.5065, 0.5849], ["La", 0.4759, 0.9825, 0.6163], ["La", 0.4205, 0.0956, 0.7184], ["La", 0.7074, 0.5762, 0.6892], ["O", 0.7197, 0.0954, 0.7525], ["O", 0.4016, 0.3796, 0.9803], ["O", 0.0506, 0.6636, 0.7524], ["O", 0.66, 0.7667, 0.7372], ["Al", 0.2802, 0.5726, 0.837], ["Al", 0.5067, 0.7243, 0.8559], ["O", 0.749, 0.2287, 0.5374], ["La", 0.1922, 0.2815, 0.8029], ["O", 0.8507, 0.3589, 0.8809], ["O", 0.3657, 0.6038, 0.5532], ["O", 0.18, 0.4447, 0.7457], ["La", 0.2591, 0.9333, 0.8215], ["O", 0.7317, 0.0074, 0.955], ["O", 0.0944, 0.2209, 0.6692], ["O", 0.7486, 0.3587, 0.7855], ["O", 0.1615, 0.8307, 0.6438], ["O", 0.2415, 0.052, 0.9548], ["Al", 0.0196, 0.8263, 0.8695], ["O", 0.2755, 0.6482, 0.7048], ["O", 0.7911, 0.7142, 0.4733], ["O", 0.7673, 0.1648, 0.8392], ["O", 0.0367, 0.8379, 0.8158], ["O", 0.5667, 0.9868, 0.5481], ["La", 0.2819, 0.6715, 0.6224], ["La", 0.3766, 0.45, 0.69], ["O", 0.5157, 0.5397, 0.733], ["O", 0.1609, 0.8777, 0.8882], ["O", 0.3531, 0.0907, 0.8579], ["O", 0.6306, 0.6852, 0.8862], ["O", 0.4693, 0.5946, 0.6454], ["La", 0.8154, 0.0948, 0.5887], ["O", 0.8933, 0.872, 0.7505], ["O", 0.9296, 0.9612, 0.8807], ["O", 0.05, 0.9698, 0.4842], ["La", 0.0245, 0.8067, 0.6935], ["O", 0.7167, 0.8804, 0.8214], ["O", 0.2912, 0.2431, 0.4749], ["La", 0.9931, 0.5125, 0.8894], ["Al", 0.6776, 0.2504, 0.7503], ["O", 0.7309, 0.5512, 0.6193], ["Al", 0.8353, 0.5709, 0.5799], ["O", 0.8753, 0.3743, 0.4484], ["O", 0.9535, 0.4681, 0.5802], ["O", 0.7237, 0.5378, 0.9562], ["O", 0.8943, 0.7175, 0.5801], ["Al", 0.7556, 0.3237, 0.8395], ["O", 0.3353, 0.11, 0.6506], ["O", 0.7563, 0.5302, 0.5335], ["O", 0.6162, 0.3778, 0.8599], ["La", 0.7202, 0.9373, 0.6993], ["La", 0.5805, 0.0508, 0.8178], ["Al", 0.9494, 0.7524, 0.7818], ["La", 0.9836, 0.3801, 0.6455], ["O", 0.8823, 0.8477, 0.9812], ["O", 0.1638, 0.623, 0.8686], ["O", 0.4796, 0.6846, 0.9569], ["O", 0.354, 0.8403, 0.5851], ["O", 0.6724, 0.3223, 0.7027], ["O", 0.6897, 0.8655, 0.6065], ["La", 0.0943, 0.08, 0.9031], ["La", 0.4011, 0.7894, 0.5218], ["O", 0.5546, 0.2175, 0.9544], ["O", 0.2398, 0.7131, 0.4769], ["O", 0.1034, 0.0949, 0.8313], ["O", 0.1188, 0.1226, 0.4381], ["O", 0.8629, 0.3566, 0.9838], ["La", 0.1742, 0.1239, 0.5184], ["La", 0.559, 0.5109, 0.9182], ["O", 0.3283, 0.4273, 0.8229], ["O", 0.5034, 0.9132, 0.6893], ["O", 0.8054, 0.2759, 0.6292], ["O", 0.3449, 0.1105, 0.5592], ["Al", 0.7003, 0.7491, 0.7903], ["O", 0.004, 0.2231, 0.7574], ["La", 0.1253, 0.0341, 0.6324], ["O", 0.5453, 0.0608, 0.4606], ["Al", 0.0999, 0.1575, 0.7194], ["O", 0.8291, 0.6536, 0.7919], ["O", 0.0491, 0.4985, 0.4773], ["O", 0.2407, 0.4544, 0.6354], ["Al", 0.6597, 0.2629, 0.6525], ["O", 0.1609, 0.3229, 0.5428], ["O", 0.387, 0.8836, 0.4457], ["Al", 0.1973, 0.6008, 0.7495], ["La", 0.5224, 0.4538, 0.8], ["La", 0.9221, 0.346, 0.5262], ["O", 0.9066, 0.8807, 0.4379], ["O", 0.9205, 0.9411, 0.6324], ["Al", 0.8346, 0.8115, 0.619], ["O", 0.3748, 0.8719, 0.983], ["O", 0.9227, 0.7112, 0.8845], ["O", 0.047, 0.4237, 0.8274], ["O", 0.0782, 0.7152, 0.9623], ["Al", 0.6731, 0.8714, 0.5519], ["La", 0.7491, 0.1844, 0.9175], ["La", 0.5434, 0.184, 0.517], ["O", 0.4206, 0.9513, 0.7738], ["O", 0.4247, 0.8539, 0.8677], ["Al", 0.6842, 0.6298, 0.4996], ["O", 0.824, 0.7521, 0.6693], ["La", 0.2614, 0.7103, 0.9247], ["La", 0.9115, 0.0438, 0.7994], ["O", 0.4424, 0.3566, 0.5469], ["La", 0.4482, 0.7534, 0.738], ["O", 0.0787, 0.0051, 0.7057], ["O", 0.401, 0.4321, 0.4497], ["O", 0.8981, 0.4923, 0.6968]]}, "structure_after_r2scan": {"lattice_angstrom": [[11.106, 0.0, 0.0], [0.0, 11.106, 0.0], [0.0, 0.0, 32.396]], "sites_fractional": [["Si", 0.0502, 0.9667, 0.439], ["Ge", 0.2125, 0.2174, 0.4211], ["Si", 0.9819, 0.4693, 0.434], ["Ge", 0.2849, 0.7506, 0.4248], ["Si", 0.4781, 0.9814, 0.4294], ["Ge", 0.7557, 0.2588, 0.4378], ["Si", 0.5222, 0.4976, 0.4325], ["Ge", 0.8004, 0.7974, 0.4238], ["Si", 0.1131, 0.3755, 0.3849], ["Ge", 0.3767, 0.1174, 0.3845], ["Si", 0.1383, 0.8622, 0.3848], ["Ge", 0.399, 0.6112, 0.3846], ["Si", 0.6337, 0.3734, 0.3858], ["Ge", 0.8502, 0.1583, 0.3809], ["Si", 0.6248, 0.8804, 0.3884], ["Ge", 0.8918, 0.6247, 0.389], ["Si", 0.0026, 0.2509, 0.3413], ["Ge", 0.2476, 0.998, 0.3413], ["Si", 0.0075, 0.7474, 0.343], ["Ge", 0.2482, 0.5007, 0.3439], ["Si", 0.5035, 0.2513, 0.3441], ["Ge", 0.7455, 0.002, 0.3431], ["Si", 0.5098, 0.7508, 0.3431], ["Ge", 0.7518, 0.5057, 0.344], ["Si", 0.1223, 0.125, 0.3], ["Ge", 0.3778, 0.375, 0.3], ["Si", 0.1223, 0.625, 0.3], ["Ge", 0.3778, 0.875, 0.3], ["Si", 0.6223, 0.125, 0.3], ["Ge", 0.8778, 0.375, 0.3], ["Si", 0.6223, 0.625, 0.3], ["Ge", 0.8778, 0.875, 0.3], ["Si", 0.0027, 0.0, 0.2571], ["Ge", 0.2472, 0.25, 0.2571], ["Si", 0.0027, 0.5, 0.2571], ["Ge", 0.2472, 0.75, 0.2571], ["Si", 0.5027, 0.0, 0.2571], ["Ge", 0.7472, 0.25, 0.2571], ["Si", 0.5027, 0.5, 0.2571], ["Ge", 0.7472, 0.75, 0.2571], ["Si", 0.1223, 0.375, 0.2143], ["Ge", 0.3778, 0.125, 0.2143], ["Si", 0.1223, 0.875, 0.2143], ["Ge", 0.3778, 0.625, 0.2143], ["Si", 0.6223, 0.375, 0.2143], ["Ge", 0.8778, 0.125, 0.2143], ["Si", 0.6223, 0.875, 0.2143], ["Ge", 0.8778, 0.625, 0.2143], ["Si", 0.0027, 0.25, 0.1714], ["Ge", 0.2472, 0.0, 0.1714], ["Si", 0.0027, 0.75, 0.1714], ["Ge", 0.2472, 0.5, 0.1714], ["Si", 0.5027, 0.25, 0.1714], ["Ge", 0.7472, 0.0, 0.1714], ["Si", 0.5027, 0.75, 0.1714], ["Ge", 0.7472, 0.5, 0.1714], ["Si", 0.1223, 0.125, 0.1286], ["Ge", 0.3778, 0.375, 0.1286], ["Si", 0.1223, 0.625, 0.1286], ["Ge", 0.3778, 0.875, 0.1286], ["Si", 0.6223, 0.125, 0.1286], ["Ge", 0.8778, 0.375, 0.1286], ["Si", 0.6223, 0.625, 0.1286], ["Ge", 0.8778, 0.875, 0.1286], ["Si", 0.0004, 0.0045, 0.0863], ["Ge", 0.2475, 0.2485, 0.0844], ["Si", 0.0089, 0.4976, 0.0849], ["Ge", 0.2411, 0.7512, 0.0863], ["Si", 0.5069, 0.9995, 0.0855], ["Ge", 0.7455, 0.2482, 0.0857], ["Si", 0.4997, 0.5045, 0.0864], ["Ge", 0.7474, 0.745, 0.0861], ["Si", 0.12, 0.3671, 0.0386], ["Ge", 0.394, 0.135, 0.0427], ["Si", 0.1144, 0.8774, 0.0436], ["Ge", 0.3688, 0.6244, 0.0442], ["Si", 0.6222, 0.3807, 0.0449], ["Ge", 0.8764, 0.1247, 0.0421], ["Si", 0.6152, 0.8615, 0.0428], ["Ge", 0.8895, 0.6303, 0.0441], ["Si", 0.9657, 0.2711, 0.9973], ["Ge", 0.2639, 0.9939, 0.0079], ["Si", 0.9837, 0.7706, 0.998], ["Ge", 0.2685, 0.478, 0.9983], ["Si", 0.4966, 0.2825, 0.9974], ["Ge", 0.7647, 0.9673, 0.0047], ["Si", 0.4627, 0.7664, 0.0004], ["Ge", 0.7667, 0.4933, 0.0051], ["O", 0.5853, 0.789, 0.524], ["O", 0.261, 0.6954, 0.794], ["O", 0.6105, 0.0588, 0.8869], ["La", 0.9304, 0.837, 0.5201], ["O", 0.5332, 0.7171, 0.8069], ["La", 0.4401, 0.0436, 0.9244], ["O", 0.9807, 0.1593, 0.5658], ["O", 0.4915, 0.3603, 0.6409], ["La", 0.2861, 0.3015, 0.6042], ["O", 0.5086, 0.2723, 0.7715], ["La", 0.92, 0.502, 0.7675], ["O", 0.5908, 0.6033, 0.4581], ["O", 0.2294, 0.5275, 0.9495], ["O", 0.2306, 0.2305, 0.7348], ["O", 0.6119, 0.1341, 0.6581], ["O", 0.7897, 0.9604, 0.5341], ["O", 0.9877, 0.2122, 0.9524], ["La", 0.7311, 0.8646, 0.8988], ["O", 0.3892, 0.6202, 0.8699], ["La", 0.2677, 0.4668, 0.5037], ["La", 0.5207, 0.5187, 0.5896], ["La", 0.4529, 0.0086, 0.6188], ["La", 0.4021, 0.127, 0.719], ["La", 0.6754, 0.6089, 0.6912], ["O", 0.7018, 0.1296, 0.7556], ["O", 0.3982, 0.384, 0.9827], ["O", 0.027, 0.7091, 0.7556], ["O", 0.637, 0.797, 0.7389], ["Al", 0.2588, 0.5959, 0.8381], ["Al", 0.4878, 0.7396, 0.8585], ["O", 0.7338, 0.2719, 0.5362], ["La", 0.1568, 0.3158, 0.7983], ["O", 0.8156, 0.3913, 0.8876], ["O", 0.3455, 0.6142, 0.5542], ["O", 0.143, 0.4897, 0.7474], ["La", 0.2476, 0.9523, 0.8279], ["O", 0.7018, 0.0084, 0.9571], ["O", 0.0624, 0.239, 0.6629], ["O", 0.7301, 0.3919, 0.789], ["O", 0.1103, 0.8435, 0.6323], ["O", 0.2379, 0.0645, 0.9601], ["Al", 0.9933, 0.8735, 0.8737], ["O", 0.2413, 0.694, 0.7061], ["O", 0.791, 0.7429, 0.4761], ["O", 0.7563, 0.1972, 0.8413], ["O", 0.0084, 0.8823, 0.8196], ["O", 0.5628, 0.0547, 0.555], ["La", 0.2558, 0.6909, 0.624], ["La", 0.3415, 0.474, 0.6946], ["O", 0.4844, 0.5712, 0.7347], ["O", 0.1393, 0.9001, 0.8924], ["O", 0.3197, 0.1036, 0.8737], ["O", 0.6174, 0.6967, 0.8855], ["O", 0.4393, 0.613, 0.6479], ["La", 0.7789, 0.1305, 0.5905], ["O", 0.8782, 0.9155, 0.7498], ["O", 0.9102, 0.0081, 0.8878], ["O", 0.0959, 0.9361, 0.4863], ["La", 0.0053, 0.8352, 0.6928], ["O", 0.6977, 0.9083, 0.8219], ["O", 0.2504, 0.2576, 0.4717], ["La", 0.9619, 0.548, 0.8926], ["Al", 0.6606, 0.285, 0.7532], ["O", 0.7018, 0.5786, 0.622], ["Al", 0.804, 0.6016, 0.5823], ["O", 0.8723, 0.3787, 0.4494], ["O", 0.9252, 0.5013, 0.5833], ["O", 0.7229, 0.5551, 0.9582], ["O", 0.8635, 0.7493, 0.583], ["Al", 0.7335, 0.3547, 0.8431], ["O", 0.315, 0.1353, 0.6528], ["O", 0.7209, 0.573, 0.5368], ["O", 0.5882, 0.4009, 0.8596], ["La", 0.7009, 0.9716, 0.7025], ["La", 0.5702, 0.081, 0.8185], ["Al", 0.9258, 0.7991, 0.7837], ["La", 0.9514, 0.4102, 0.6498], ["O", 0.8736, 0.8593, 0.9832], ["O", 0.1453, 0.6355, 0.8721], ["O", 0.4764, 0.6957, 0.9576], ["O", 0.3509, 0.8498, 0.5887], ["O", 0.6583, 0.3599, 0.7063], ["O", 0.6621, 0.8968, 0.604], ["La", 0.1133, 0.1135, 0.9045], ["La", 0.3688, 0.8004, 0.5229], ["O", 0.5601, 0.233, 0.956], ["O", 0.2535, 0.6866, 0.4734], ["O", 0.0988, 0.1258, 0.8305], ["O", 0.0784, 0.1118, 0.4336], ["O", 0.8623, 0.371, 0.9869], ["La", 0.1458, 0.1414, 0.5198], ["La", 0.5562, 0.5206, 0.9197], ["O", 0.2988, 0.453, 0.8199], ["O", 0.4766, 0.9399, 0.6915], ["O", 0.7706, 0.3082, 0.6304], ["O", 0.2748, 0.1068, 0.5693], ["Al", 0.675, 0.7779, 0.7916], ["O", 0.9888, 0.2347, 0.753], ["La", 0.1054, 0.0527, 0.6269], ["O", 0.5253, 0.0557, 0.4678], ["Al", 0.089, 0.1823, 0.7136], ["O", 0.8098, 0.692, 0.7925], ["O", 0.049, 0.5003, 0.4766], ["O", 0.2089, 0.4775, 0.6394], ["Al", 0.6322, 0.2929, 0.658], ["O", 0.1449, 0.3455, 0.5454], ["O", 0.3829, 0.8754, 0.4448], ["Al", 0.1706, 0.6438, 0.7519], ["La", 0.4966, 0.4796, 0.8011], ["La", 0.9219, 0.3695, 0.5309], ["O", 0.9073, 0.9205, 0.4392], ["O", 0.8853, 0.9809, 0.6339], ["Al", 0.804, 0.8472, 0.621], ["O", 0.3689, 0.8771, 0.9857], ["O", 0.9024, 0.7505, 0.8855], ["O", 0.0064, 0.4472, 0.8291], ["O", 0.0537, 0.7096, 0.9608], ["Al", 0.6445, 0.9185, 0.5497], ["La", 0.766, 0.1846, 0.9163], ["La", 0.545, 0.2286, 0.5107], ["O", 0.399, 0.9871, 0.7782], ["O", 0.4103, 0.8687, 0.8743], ["Al", 0.6664, 0.6703, 0.4992], ["O", 0.7964, 0.7876, 0.671], ["La", 0.2473, 0.7265, 0.9263], ["La", 0.9033, 0.0853, 0.7992], ["O", 0.4207, 0.3587, 0.5512], ["La", 0.4235, 0.7863, 0.7396], ["O", 0.0919, 0.0254, 0.7021], ["O", 0.447, 0.411, 0.4626], ["O", 0.8709, 0.5318, 0.699]]}, "definitions": "The barrier for holes is the channel's valence edge less the insulator's, and that for electrons is the insulator's conduction edge less the channel's. By our own rule, the glass's valence edge passes over one filled level for every 20 anions, which in oxides usually puts it 0.2 to 0.7 eV under the highest, and with nitrogen can put it further. Its conduction edge passes over up to as many empty levels that are spread over fewer than ten atoms.", "run_times": ["r²SCAN and HSE06 on the channel's crystal in our DFT code (8 atoms): 40 s on 16 vCPUs (AMD EPYC).", "melt, quench and vibrations of the glass with PET-MAD, 6 runs (100 atoms): 1,392 to 1,941 s each on 4 vCPUs (AMD EPYC).", "r²SCAN relaxation of the glass in our DFT code, 6 runs (100 atoms): 110 to 1,092 s each on 16 vCPUs (AMD EPYC, Intel Xeon).", "levels of the glass in our DFT code, once with HSE06 and twice with dielectric-dependent PBE0, 6 runs (100 atoms): 223 to 820 s each on 16 vCPUs (AMD EPYC, Intel Xeon).", "melt and quench of the insulator on the channel with PET-MAD, 10 runs (219 atoms): 545 to 1,950 s each on 16 vCPUs (AMD EPYC, Intel Xeon).", "r²SCAN relaxation of the stack in our DFT code, 10 runs (219 atoms): 144 to 429 s each on 16 vCPUs (AMD EPYC, Intel Xeon)."]}